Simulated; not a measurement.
{"formula": "MgTi2FeIr2Al2", "space_group": "P-4m2", "property": "plasma frequency and Fermi velocity", "method": {"name": "r²SCAN", "program": "The DFT code and BoltzTraP2 26.3.1", "known_error": "In our tests on 28 metals, its plasma frequencies missed the measured ones by 13% in the median and were mostly too high, most of all in the magnets Fe and FeSn, at 1.7 and 2.6 times the measured."}, "notes": ["BoltzTraP2 interpolated the bands from 576 irreducible k-points. The sums over the Fermi surface are at 300 K, without spin–orbit coupling. The plasma frequency is Drude's, unscreened. All electrons are taken to have one mean free path λ, which isn't calculated. Correlations that make electrons heavier are left out.", "These are the figures of the magnetic order that is given, and can change much with that order.", "The remaining notes are on the crystal's structure and ground state.", "r²SCAN puts the magnetic metals Cr, Fe and Co too low in energy beside many of their compounds, so one that has been made can seem unstable, most of all where that element is among its competing phases.", "r²SCAN can give a metal moments that are too large, or that the real one lacks, and can choose the wrong order."], "structure": {"cell": {"a": 4.316, "c": 6.178}, "sites": [["Mg", "1a", 0, 0, 0], ["Ti", "2g", 0, 0.5, 0.2642], ["Fe", "1c", 0.5, 0.5, 0.5], ["Ir", "1b", 0.5, 0.5, 0], ["Ir", "1d", 0, 0, 0.5], ["Al", "2g", 0, 0.5, 0.7382]], "relaxed_in": "r²SCAN", "starting_structure": "a calculated one from the Open Quantum Materials Database"}, "values": {"plasma_frequency_eV": 2.5, "rms_fermi_velocity_1e5_m_per_s": 2.74, "resistivity_times_mean_free_path_1e-16_ohm_m2": 22.7, "lowest_plasma_frequency_eV": 2.3, "highest_plasma_frequency_eV": 2.6, "resistivity_times_mean_free_path_along_best_axis_1e-16_ohm_m2": 20.9, "resistivity_times_mean_free_path_along_worst_axis_1e-16_ohm_m2": 27.3}, "ground_state": {"method": "r²SCAN", "program": "dft", "energy_above_hull_meV_per_atom": 51, "magnetic_order": "antiferromagnetic"}, "notes_on_the_results": {"notes": ["The plasma frequency is 2.60 eV in the ab plane and 2.30 along c, with a root mean square of 2.50. On their own k-mesh, these sums have 0.46 states per eV and atom at the Fermi level.", "The resistivity times λ is 20.9 × 10⁻¹⁶ Ω m² in the ab plane and 27.3 along c, with a harmonic mean of 22.7."]}, "run_times": {"this_property": ["r²SCAN single point with band energies, 8 runs (16 atoms, 392 k-points, spin-polarised): from 22 s (bands at 45 k-points) to 2.4 min (bands at 231 k-points) on 16 vCPUs, summing to 7.8 min.", "BoltzTraP2, band interpolation and Boltzmann transport, 4 runs (16 atoms, 12 bands): from 5 s (45 irreducible k-points) to 6 s (576 irreducible k-points) on 4 vCPUs (AMD EPYC), summing to 22 s.", "Together these used 2.1 vCPU-hours."]}}